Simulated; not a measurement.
{"film": "amorphous In–Si oxide (In:Si = 5:1)", "defect": "one added H", "series": "Added H atoms in amorphous In–Si oxide (In:Si = 5:1), from site to site", "method": "Plane-wave PAW DFT in our DFT code, at the one k-point (¼, ¼, ¼) and at the film's own fixed lattice. r²SCAN found the structures, with the middle of a smooth cutoff at 330 eV in the searches and then at 540 eV. HSE06, DD-PBE0 and HISS are single points at those structures, at 510 eV. DD-PBE0 has 1/ε∞ = 0.274 of exact exchange, by the film's calculated ε∞, and HISS is a double range-separated hybrid. An even number of electrons was relaxed without spin, and then tested for a lower magnetic state in r²SCAN, but in the hybrids only at saddles with a narrow gap. \"HSE06, relaxed\" is no single point, but has each structure converged again in HSE06. At each charge DFT relaxed starting structures about the site, and for a full shell that stayed there a learned potential proposed more. The lowest form at the site was taken, which needn't be the lowest in the cell. Where hops were searched, it then settled, step by step, into any lower minimum that it reaches with its electrons kept, either over less than 0.2 eV or, if that minimum is no hop away, by a way no higher than its lowest hop. Values are for the settled form unless they say otherwise. H was searched throughout one sphere, of radius 3.5 Å about an O, so its forms lie at different places. At +1 it's a hydroxyl. At −1 it was searched as H⁻ on metal, and separately as a hydroxyl beside two electrons that metals trap within 4.2 Å of the H, and a level takes the lower of those in each method unless it says otherwise. That second search mostly began by drawing two metals together as the O between them made way, or by making room for a lone pair on any Sn, Sb or Ge. It had no learned potential, hops or settling, so how fast its form arises is unknown, and charge 0 wasn't started from it. A hop moves an O or H by over 1.5 Å to another site, or changes what an H is bonded to. It keeps any trapped electrons at every minimum and saddle on its way, and in r²SCAN has a barrier back of at least 0.15 eV. Its barrier is r²SCAN's highest saddle over the start, with no zero-point energy or correction for images. Where it has several, those within 0.1 eV of that one were tested too, and some lower ones, as where its prefactor is large. Its rate adds the waiting time over any of them that lengthens the wait by a quarter or more in some method. An untested one may still be the slowest. A rate is along that one way, and counts no time in any minimum but the start. A hop's end may fall further. A single hop may be undone, so these aren't the activation energies of diffusion. Climbing-image nudged elastic bands (NEBs) ran towards the likeliest neighbouring minima. A saddle was sought at each hump, and any that converged was relaxed down both sides, until saddles, or NEBs with no hump, joined the two ends, or a few rounds had run. The lowest hops found are given, with each sort of end in turn. Rates are from harmonic transition-state theory with quantum modes and no thermal expansion, times Skodje and Truhlar's tunnelling factor for a parabolic barrier. A prefactor is one saddle's rate divided by exp(−barrier/kT), so it includes the zero-point energy, which the barrier leaves out. Every method's rate has r²SCAN's prefactor, in which any other mode within 15 cm⁻¹ of zero counts as 15. The modes are the whole cell's, at the lower cutoff. Structures and charges are r²SCAN's. A metal counts as bonded to O and to H within 2.65 and 2.45 Å for In and 2.15 and 1.95 Å for Si. A bond to O is broken or made if it passes that by 0.15 Å on both sides. Coordinates are in Å from the O, the vacant site, the H or the middle of two H.", "film's_making": "The film is modelled by 6 cubic and periodic cells of 155 atoms, with no surface and no hydrogen of their own. They're fully oxidised (In at +3, Si at +4), so no cation dopes them, and they have no carriers. A learned potential cooled each from a melt, at 30 K/ps from 1,900 to 700 K, at no pressure. Its cations began mixed at random, and cells so small can't show whether they would separate. r²SCAN relaxed the cells to zero pressure, though a cube keeps a shear stress, mostly of 1 to 2 GPa, and aged them: it put a vacancy (neutral, and +2) or a proton at each O, or a hydride beside each metal atom, relaxed, undid that and relaxed again, and kept forms that were over 0.04 eV lower with no O–O or metal–metal bond. A wider search can still find lower ones. A sputtered or ALD film isn't made so, and its structure may differ.", "known_errors": "A random sample of defects was repeated, across some tens of amorphous oxides of In or Sn with various other cations. At the same structures, 55 r²SCAN barriers differed in VASP by 0.04 eV (root mean square; 5% of their mean). Against the RPA at the same structures, 227 barriers differed by 14% of their mean in r²SCAN, 8% in HSE06, 7% in DD-PBE0 and 18% in HISS (root mean squares). On average r²SCAN's were 7% lower, and HISS's 7% higher. The following tests are of the same methods in amorphous In–Ga–Zn oxides, and not in this film. At 34 sites r²SCAN's search was repeated with twice the effort and another seed. Of their 50 lowest barriers, 37 stayed within 0.05 eV. The rest moved by a median of 24%, and three several-fold, mostly as the defect began in another form. At the full cutoff and with opposite finite differences, 12 hops' r²SCAN prefactors moved by 0.08 of a decade (root mean square; 20%), but the harmonic approximation itself wasn't tested. Converged again in cells eight times as large, in r²SCAN at the lower cutoff, 61 barriers moved by 0.10 eV (root mean square; 12% of their mean), and most where the defect rearranges the film widely. Nine more had saddles whose filled level lay over r²SCAN's conduction edge or within 0.3 eV of it, and at least four of those ionised. Even with their electrons kept at the defect, the nine fell by 25% on average (17% in HSE06 at those structures), and two by over 75%. ", "lab_check": "Nothing that this method gives for defects in this film has been checked against measurements. Against six measured amorphous oxides with Sn or Mg, HSE06's gaps were on average 31% too narrow, and HISS's and DD-PBE0's 12 and 15% off (root mean squares). What follows is of the same method in oxides of In, Ga and Zn alone. We found no measurement of single hops in a film, or of H⁻'s, so only H⁺'s long-range diffusion was tested. For H⁺ in crystalline In₂O₃, HSE06's diffusivity at 450 °C was 6 times the measured one, within our bar of 30 times, but its activation energy was 44% (0.21 eV) too high, which misses our bar of 25%. In amorphous InGaZnO₄, HSE06's diffusivity (a geometric mean of eight cells) was off from four measured ones by a factor of 12 (from the logarithms' root mean square), within the bar of 30, being about 12 times too low at 100 °C and 19 times too high at 400. Its activation energy was 54% (0.44 eV) over the slope through those four, which misses the bar of 25%, and the other methods' were 46 to 68% over. The search was widened after the first comparison, in which HSE06 had a factor of 14 and 61%. The four are from one study, by way of a later paper's figure, of films rich in H whose ratio we took to be 1:1:1, and don't lie on one line: deuterium's slope up to 200 °C is 0.89 eV, and H's from 300 °C is 1.29. In crystalline ZnO, where we set no bar as measured slopes disagree, HSE06's diffusivity at 300 °C was about 85 times two measured ones, which traps may lower. Models of films' anneals and transistors' drift that were built on like calculations have missed their tests against measurements.", "cell": {"atoms": "In50 Si10 O95", "side_Å": 12.69, "film's_density_g/cm³": 6.14}, "site": "cell 5, site 129, an O that was chosen at random, apart from its cell's others", "charges": [{"charge": "+1", "start": {"hydrogen_is": "a hydroxyl", "hydrogen": [{"nearest_O_Å": 0.973, "next_O_Å": 2.3, "between_those_O_Å": 3.16, "nearest_O's_metals": "In at 2.25 Å (6 O), In at 2.30 Å (6 O), In at 2.32 Å (5 O)", "Bader_charge_e": 0.6}]}, "search": "15 relaxations at neighbouring places, 31 NEBs and 39 saddles", "hops": [{"hop": "the proton moves to another O", "saddles_on_the_way": 1, "H_moves_Å": [1.15], "film's_change": {"furthest_move": "O by 1.20 Å", "move_over_0.5_Å": "4 O", "bonds_broken": "4 In–O", "bonds_made": "2 In–O"}, "saddle": {"its_unstable_mode_moves_most": "H", "hydrogen": [{"nearest_O_Å": 1.213, "next_O_Å": 1.27, "between_those_O_Å": 2.47, "nearest_O's_metals": "Si at 1.64 Å (4 O), In at 2.12 Å (5 O)", "Bader_charge_e": 0.63}], "atoms_within_3.5_Å_of_the_moving_H_xyz": "H 0.00 0.00 0.00; O 0.43 -0.67 0.92; O -0.45 0.89 -0.79; In -0.10 2.38 0.70; Si 1.65 -0.10 1.86; O -1.12 -2.23 -0.52; O 1.68 1.46 1.40; In 0.77 -2.66 0.28; O 2.10 -1.81 -1.06; In 0.75 1.30 -2.68; In -2.71 1.31 -1.03; O 2.22 2.12 -1.45; In -1.30 -1.65 -2.76", "imaginary_wavenumber_cm⁻¹": 1007}, "end": {"hydrogen_is": "a hydroxyl", "hydrogen": [{"nearest_O_Å": 0.99, "next_O_Å": 1.93, "between_those_O_Å": 2.9, "nearest_O's_metals": "Si at 1.67 Å (4 O), In at 2.17 Å (5 O)", "Bader_charge_e": 0.64}]}, "end_over_the_start_eV": {"r²SCAN": 0.34, "HSE06": 0.39, "DD-PBE0": 0.4, "HISS": 0.42, "HSE06, relaxed": 0.39}, "barrier_eV": {"r²SCAN": 0.54, "HSE06": 0.59, "DD-PBE0": 0.6, "HISS": 0.68, "HSE06, relaxed": 0.57}, "barrier's_range_across_methods": {"eV": 0.14, "percent_of_their_mean": 23}, "zero-point_change_eV": -0.14, "rates": {"100 °C": {"prefactor_THz": 1900.0, "log10_of_the_rate_per_second": {"r²SCAN": 7.9, "HSE06": 7.4, "DD-PBE0": 7.1, "HISS": 6.1, "HSE06, relaxed": 7.6}, "range_in_decades": 1.8, "H's_rate_over_D's": 4.3}, "250 °C": {"prefactor_THz": 500.0, "log10_of_the_rate_per_second": {"r²SCAN": 9.5, "HSE06": 9.1, "DD-PBE0": 8.9, "HISS": 8.1, "HSE06, relaxed": 9.2}, "range_in_decades": 1.3, "H's_rate_over_D's": 3.0}, "400 °C": {"prefactor_THz": 260.0, "log10_of_the_rate_per_second": {"r²SCAN": 10.3, "HSE06": 10.0, "DD-PBE0": 9.9, "HISS": 9.3, "HSE06, relaxed": 10.1}, "range_in_decades": 1.0, "H's_rate_over_D's": 2.4}}}, {"hop": "the proton moves to another O", "saddles_on_the_way": 2, "H_moves_Å": [1.93], "film's_change": {"furthest_move": "In by 0.79 Å", "move_over_0.5_Å": "2 In and 2 O", "bonds_broken": "3 In–O", "bonds_made": "3 In–O"}, "saddle": {"its_unstable_mode_moves_most": "H", "hydrogen": [{"nearest_O_Å": 1.131, "next_O_Å": 1.41, "between_those_O_Å": 2.54, "nearest_O's_metals": "Si at 1.68 Å (4 O), In at 2.30 Å (5 O)", "Bader_charge_e": 0.64}], "atoms_within_3.5_Å_of_the_moving_H_xyz": "H 0.00 0.00 0.00; O -0.12 -1.10 0.22; O 0.18 1.33 -0.41; Si -1.46 -2.11 0.07; In -0.44 -0.98 -2.46; O -2.09 0.17 -1.77; In -1.94 1.97 -0.67; In 1.89 -1.90 0.98; In 0.67 2.72 1.14; O 2.91 -0.84 -0.43; O 1.50 -0.58 2.71; O -2.90 -1.49 0.49; O -1.51 -2.53 -1.50; In 1.59 1.91 -2.21; O 1.37 -0.01 -3.04; O 2.44 1.69 1.62", "imaginary_wavenumber_cm⁻¹": 564}, "end": {"hydrogen_is": "a hydroxyl", "hydrogen": [{"nearest_O_Å": 0.997, "next_O_Å": 1.68, "between_those_O_Å": 2.62, "nearest_O's_metals": "Si at 1.65 Å (4 O), In at 2.41 Å (6 O)", "Bader_charge_e": 0.67}]}, "end_over_the_start_eV": {"r²SCAN": 0.51, "HSE06": 0.37, "DD-PBE0": 0.36, "HISS": 0.28, "HSE06, relaxed": 0.37}, "barrier_eV": {"r²SCAN": 0.68, "HSE06": 0.67, "DD-PBE0": 0.69, "HISS": 0.76, "HSE06, relaxed": 0.68}, "barrier's_range_across_methods": {"eV": 0.09, "percent_of_their_mean": 13}, "zero-point_change_eV": -0.12, "other_saddles_that_slow_it": [{"over_r²SCAN's_highest_eV": {"r²SCAN": -0.07, "HSE06": -0.12, "DD-PBE0": -0.15, "HISS": -0.24}, "imaginary_wavenumber_cm⁻¹": 50, "zero-point_change_eV": 0.01, "prefactor_THz": {"100 °C": 2.6, "250 °C": 2.8, "400 °C": 2.8}}], "rates": {"100 °C": {"prefactor_THz": 180.0, "log10_of_the_rate_per_second": {"r²SCAN": 4.0, "HSE06": 4.8, "DD-PBE0": 4.7, "HISS": 4.0, "HSE06, relaxed": 4.7}, "range_in_decades": 0.8, "H's_rate_over_D's": 1.3}, "250 °C": {"prefactor_THz": 67.0, "log10_of_the_rate_per_second": {"r²SCAN": 6.4, "HSE06": 7.0, "DD-PBE0": 6.9, "HISS": 6.5, "HSE06, relaxed": 6.9}, "range_in_decades": 0.5, "H's_rate_over_D's": 1.2}, "400 °C": {"prefactor_THz": 39.0, "log10_of_the_rate_per_second": {"r²SCAN": 7.7, "HSE06": 8.1, "DD-PBE0": 8.1, "HISS": 7.8, "HSE06, relaxed": 8.1}, "range_in_decades": 0.4, "H's_rate_over_D's": 1.2}}, "notes": ["Its rates, and H's over D's (in r²SCAN), count the other saddle given too, while the barrier and the prefactor beside them are those of r²SCAN's highest alone. A height over it is from single points at both saddles, as the search left them, with spin tested only at a narrow gap. Relaxed HSE06 takes HSE06's."]}, {"hop": "the proton moves to another O", "saddles_on_the_way": 1, "H_moves_Å": [2.03], "film's_change": {"furthest_move": "O by 0.45 Å", "bonds_broken": "1 In–O"}, "saddle": {"its_unstable_mode_moves_most": "H", "hydrogen": [{"nearest_O_Å": 1.26, "next_O_Å": 1.31, "between_those_O_Å": 2.56, "nearest_O's_metals": "In at 2.12 Å (5 O), In at 2.29 Å (6 O), In at 2.36 Å (6 O)", "Bader_charge_e": 0.6}], "atoms_within_3.5_Å_of_the_moving_H_xyz": "H 0.00 0.00 0.00; O 0.85 -0.93 0.01; O -0.93 0.90 -0.15; In -0.02 1.68 -1.95; O 0.86 1.33 2.06; In -0.07 -2.28 1.36; O -1.93 -1.78 0.56; O -0.31 -0.34 -2.68; In -0.90 2.30 1.48; In 1.28 -1.57 -2.15; O 1.45 2.50 -0.64; In -2.07 -1.29 -1.84; O -0.18 -0.93 3.10; Si 1.11 0.07 3.08; In 3.19 -1.10 0.22", "imaginary_wavenumber_cm⁻¹": 1370}, "end": {"hydrogen_is": "a hydroxyl", "hydrogen": [{"nearest_O_Å": 0.976, "next_O_Å": 2.19, "between_those_O_Å": 3.0, "nearest_O's_metals": "In at 2.17 Å (5 O), In at 2.28 Å (6 O), In at 2.34 Å (6 O)", "Bader_charge_e": 0.6}]}, "end_over_the_start_eV": {"r²SCAN": 0.01, "HSE06": 0.05, "DD-PBE0": 0.06, "HISS": 0.1, "HSE06, relaxed": 0.06}, "barrier_eV": {"r²SCAN": 0.92, "HSE06": 1.03, "DD-PBE0": 1.07, "HISS": 1.23, "HSE06, relaxed": 1.03}, "barrier's_range_across_methods": {"eV": 0.31, "percent_of_their_mean": 30}, "zero-point_change_eV": -0.16, "rates": {"100 °C": {"prefactor_THz": 4400.0, "log10_of_the_rate_per_second": {"r²SCAN": 3.2, "HSE06": 1.7, "DD-PBE0": 1.2, "HISS": -1.0, "HSE06, relaxed": 1.7}, "range_in_decades": 4.2, "H's_rate_over_D's": 10.6}, "250 °C": {"prefactor_THz": 490.0, "log10_of_the_rate_per_second": {"r²SCAN": 5.8, "HSE06": 4.8, "DD-PBE0": 4.4, "HISS": 2.8, "HSE06, relaxed": 4.8}, "range_in_decades": 3.0, "H's_rate_over_D's": 4.1}, "400 °C": {"prefactor_THz": 190.0, "log10_of_the_rate_per_second": {"r²SCAN": 7.4, "HSE06": 6.6, "DD-PBE0": 6.3, "HISS": 5.1, "HSE06, relaxed": 6.6}, "range_in_decades": 2.4, "H's_rate_over_D's": 2.9}}}]}, {"charge": "−1", "start": {"hydrogen_is": "H on metal", "hydrogen": [{"nearest_O_Å": 2.502, "its_metals": "In at 1.79 Å (4 O), In at 2.35 Å (5 O)", "Bader_charge_e": -0.41}]}, "search": "22 relaxations at neighbouring places, 16 NEBs and 25 saddles", "ionising": "It can give electrons to the conduction band, as it becomes a hydroxyl. In r²SCAN the lowest such way found has its top 0.76 eV over the start. That is only an upper bound, and has no rate, since the band lies well over its true edge at this k-point.", "hops": [{"hop": "H moves among the metals", "saddles_on_the_way": 2, "H_moves_Å": [3.39], "film's_change": {"furthest_move": "In by 1.53 Å", "move_over_0.5_Å": "5 In and 11 O", "bonds_broken": "6 In–O", "bonds_made": "8 In–O"}, "saddle": {"its_unstable_mode_moves_most": "H", "hydrogen": [{"nearest_O_Å": 2.153, "its_metals": "In at 1.82 Å (4 O), In at 1.82 Å (5 O)", "Bader_charge_e": -0.38}], "atoms_within_3.5_Å_of_the_moving_H_xyz": "H 0.00 0.00 0.00; In 1.24 -1.19 0.60; In -1.57 0.20 0.89; O -1.58 0.17 -1.45; O 2.11 0.74 0.70; O -0.21 0.44 2.56; O 0.64 -2.46 -0.92; In 1.70 1.88 -1.24; O -2.23 -1.89 0.11; O 1.98 0.00 -2.43; Si -1.57 1.52 -2.32; O -0.17 2.34 -2.16; In 1.70 1.46 2.68", "imaginary_wavenumber_cm⁻¹": 32}, "end": {"hydrogen_is": "H on metal", "hydrogen": [{"nearest_O_Å": 2.538, "its_metals": "In at 1.85 Å (4 O), In at 1.88 Å (4 O)", "Bader_charge_e": -0.43}]}, "end_over_the_start_eV": {"r²SCAN": -0.3, "HSE06": -0.15, "DD-PBE0": -0.13, "HISS": -0.05, "HSE06, relaxed": -0.17}, "barrier_eV": {"r²SCAN": 0.31, "HSE06": 0.33, "DD-PBE0": 0.33, "HISS": 0.34}, "barrier's_range_across_methods": {"eV": 0.03, "percent_of_their_mean": 8}, "zero-point_change_eV": 0.03, "rates": {"100 °C": {"prefactor_THz": 0.53, "log10_of_the_rate_per_second": {"r²SCAN": 7.5, "HSE06": 7.3, "DD-PBE0": 7.3, "HISS": 7.2}, "range_in_decades": 0.4, "H's_rate_over_D's": 0.8}, "250 °C": {"prefactor_THz": 0.66, "log10_of_the_rate_per_second": {"r²SCAN": 8.8, "HSE06": 8.6, "DD-PBE0": 8.7, "HISS": 8.6}, "range_in_decades": 0.3, "H's_rate_over_D's": 0.9}, "400 °C": {"prefactor_THz": 0.74, "log10_of_the_rate_per_second": {"r²SCAN": 9.6, "HSE06": 9.4, "DD-PBE0": 9.4, "HISS": 9.4}, "range_in_decades": 0.2, "H's_rate_over_D's": 0.9}}, "notes": ["At the saddle, a run in relaxed HSE06 failed."]}, {"hop": "from H on metal to a hydroxyl", "saddles_on_the_way": 2, "H_moves_Å": [4.02], "film's_change": {"furthest_move": "O by 1.19 Å", "move_over_0.5_Å": "4 O and 3 In", "bonds_broken": "3 In–O", "bonds_made": "1 In–O"}, "saddle": {"its_unstable_mode_moves_most": "H", "hydrogen": [{"nearest_O_Å": 1.587, "its_metals": "In at 1.75 Å (3 O)", "Bader_charge_e": -0.05}], "atoms_within_3.5_Å_of_the_moving_H_xyz": "H 0.00 0.00 0.00; O -0.55 -0.18 -1.48; In -0.64 0.56 1.52; Si -0.68 1.33 -1.99; O 1.37 -2.13 -0.13; In 1.93 -1.10 1.56; O 0.68 2.21 -1.78; In -2.23 -1.42 -1.48; O 2.84 0.71 0.95; O 0.92 0.34 2.95; O -1.87 -2.48 0.25; O -2.01 2.06 -1.35; In 2.55 1.84 -0.88; O -2.09 1.95 1.82; O -1.82 -0.58 2.91", "imaginary_wavenumber_cm⁻¹": 594}, "end": {"hydrogen_is": "a hydroxyl", "hydrogen": [{"nearest_O_Å": 1.004, "next_O_Å": 1.74, "between_those_O_Å": 2.69, "nearest_O's_metals": "Si at 1.67 Å (4 O), In at 2.24 Å (5 O)", "Bader_charge_e": 0.66}], "trapped_electrons": {"of_the_highest_filled_level": "In with 3 O has 21% (and gains 0.72 e), In with 4 O has 13% (and gains 0.39 e)", "closest_of_those_metals": "In–In at 2.77 Å, against 3.23 in the perfect film"}}, "end_over_the_start_eV": {"r²SCAN": -0.63, "HSE06": -0.65, "DD-PBE0": -0.63, "HISS": -0.54, "HSE06, relaxed": -0.67}, "barrier_eV": {"r²SCAN": 0.68, "HSE06": 0.71, "DD-PBE0": 0.73, "HISS": 0.83, "HSE06, relaxed": 0.71}, "barrier's_range_across_methods": {"eV": 0.15, "percent_of_their_mean": 20}, "zero-point_change_eV": -0.04, "rates": {"100 °C": {"prefactor_THz": 20.0, "log10_of_the_rate_per_second": {"r²SCAN": 4.1, "HSE06": 3.7, "DD-PBE0": 3.4, "HISS": 2.1, "HSE06, relaxed": 3.7}, "range_in_decades": 2.0, "H's_rate_over_D's": 1.8}, "250 °C": {"prefactor_THz": 14.0, "log10_of_the_rate_per_second": {"r²SCAN": 6.6, "HSE06": 6.3, "DD-PBE0": 6.1, "HISS": 5.2, "HSE06, relaxed": 6.3}, "range_in_decades": 1.4, "H's_rate_over_D's": 1.6}, "400 °C": {"prefactor_THz": 12.0, "log10_of_the_rate_per_second": {"r²SCAN": 8.0, "HSE06": 7.8, "DD-PBE0": 7.6, "HISS": 6.9, "HSE06, relaxed": 7.8}, "range_in_decades": 1.1, "H's_rate_over_D's": 1.5}}, "notes": ["At the end, in r²SCAN, the highest filled level lies over the conduction edge or within 0.3 eV of it, so in a larger cell the band may take its electrons."]}]}], "note_on_the_runs": "A run of rough relaxations has up to four, with the time of all and the steps of the longest.", "run_times": ["rough r²SCAN relaxations of a search, in our DFT code, 10 runs (156 atoms): 106 to 964 s each on 4 vCPUs (AMD EPYC, Intel Xeon).", "rough r²SCAN bands, with their saddles and descents, in our DFT code, 47 runs (156 atoms): 279 to 3,979 s each on 4 vCPUs (AMD EPYC, Intel Xeon).", "r²SCAN saddle search and single point, in our DFT code, 6 runs (156 atoms): 213 to 312 s each on 8 vCPUs (AMD EPYC).", "single points in HSE06, DD-PBE0, HISS, with the search for lower states, in our DFT code, 10 runs (156 atoms): 35 to 66 s each on one H100.", "HSE06 saddle search and single point, in our DFT code, 4 runs (156 atoms): 27 to 28 s each on one H100.", "r²SCAN relaxation and single point, in our DFT code, 5 runs (156 atoms): 177 to 269 s each on 8 vCPUs (AMD EPYC).", "HSE06 relaxation and single point, in our DFT code, 5 runs (156 atoms): 20 to 33 s each on one H100.", "the whole cell's rough r²SCAN force constants, by finite differences, in our DFT code, 8 runs (156 atoms): 135 to 169 s each on one H100.", "single points in r²SCAN, HSE06, DD-PBE0, HISS, with the search for lower states, in our DFT code, 2 runs (156 atoms): 41 to 42 s each on one H100."]}